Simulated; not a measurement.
{"series": "Responses to fields and strains: HfO2, in a cell of 32 formula units, as a film at -1% strain", "what_changes": "the film's plane", "about": "These values are gathered from the members' own records, and the series may have further members that aren't given here. A pair of members is compared in the methods that have both. The methods disagree on it if two put it in opposite orders, each by more than any stated margin, and it's otherwise too close to tell if one is within that margin. Signs are counted likewise. A percentage is null where the mean size is within the margin. Agreement between methods doesn't show that they're right.", "quantities": [{"quantity": "the polar phase's static permittivity normal to the film", "methods_and_checks": ["DFT, for one domain at 0 K, from structures that the learned potential PET-MAD proposed. Each functional has its own relaxations. Against measurements, the static permittivity of stress-free cells in r²SCAN+rVV10 had errors of −31 to +145% (8 values) in HfO2 and its alloys and −11 to +27% (6 values) in ZrO2 and its alloys."], "members": [{"member": "(001)", "r²SCAN+rVV10": 20.8, "r²SCAN": 21.3, "PBEsol": 21.6, "LDA": 20.4}, {"member": "(111)", "r²SCAN+rVV10": 21.1, "r²SCAN": 21.7, "PBEsol": 22.4, "LDA": 21.2}, {"member": "(011)", "r²SCAN+rVV10": 21.8, "r²SCAN": 22.5, "PBEsol": 23.1, "LDA": 21.9}, {"member": "(101)", "r²SCAN+rVV10": 20.2, "r²SCAN": 20.8, "PBEsol": 21.3, "LDA": 20.1}], "agreement": {"margin": 0.2, "all methods": {"on_each_member's_sign": {"agree": 4, "disagree": 0}, "on_each_pair's_order": {"agree": 6, "disagree": 0}}, "r²SCAN against r²SCAN+rVV10": {"on_each_member's_sign": {"agree": 4, "disagree": 0}, "on_each_pair's_order": {"agree": 6, "disagree": 0}, "mean_difference": 0.6, "mean_absolute_difference_as_percent_of_the_mean_size": 2.9, "mean_absolute_difference_in_changes_between_members_as_percent_of_their_mean_size": 11.8}, "PBEsol against r²SCAN+rVV10": {"on_each_member's_sign": {"agree": 4, "disagree": 0}, "on_each_pair's_order": {"agree": 6, "disagree": 0}, "mean_difference": 1.12, "mean_absolute_difference_as_percent_of_the_mean_size": 5.4, "mean_absolute_difference_in_changes_between_members_as_percent_of_their_mean_size": 33.3}, "LDA against r²SCAN+rVV10": {"on_each_member's_sign": {"agree": 4, "disagree": 0}, "on_each_pair's_order": {"agree": 6, "disagree": 0}, "mean_difference": -0.075, "mean_absolute_difference_as_percent_of_the_mean_size": 0.8, "mean_absolute_difference_in_changes_between_members_as_percent_of_their_mean_size": 33.3}}}, {"quantity": "the polar phase's e33, in C/m²", "methods_and_checks": ["DFT, for one domain at 0 K, from structures that the learned potential PET-MAD proposed. Each functional has its own relaxations. Signs are for an axis along the polarisation, as counted from the fluorite structure. This quantity wasn't checked against measurements in HfO2 or ZrO2."], "members": [{"member": "(001)", "r²SCAN+rVV10": -1.11, "r²SCAN": -0.96, "PBEsol": -1.05, "LDA": -1.2}, {"member": "(111)", "r²SCAN+rVV10": -1.53, "r²SCAN": -1.38, "PBEsol": -1.47, "LDA": -1.64}, {"member": "(011)", "r²SCAN+rVV10": -1.39, "r²SCAN": -1.23, "PBEsol": -1.32, "LDA": -1.5}, {"member": "(101)", "r²SCAN+rVV10": -1.5, "r²SCAN": -1.36, "PBEsol": -1.44, "LDA": -1.59}], "agreement": {"margin": 0.015, "all methods": {"on_each_member's_sign": {"agree": 4, "disagree": 0}, "on_each_pair's_order": {"agree": 6, "disagree": 0}}, "r²SCAN against r²SCAN+rVV10": {"on_each_member's_sign": {"agree": 4, "disagree": 0}, "on_each_pair's_order": {"agree": 6, "disagree": 0}, "mean_difference": 0.15, "mean_absolute_difference_as_percent_of_the_mean_size": 10.8, "mean_absolute_difference_in_changes_between_members_as_percent_of_their_mean_size": 4.4}, "PBEsol against r²SCAN+rVV10": {"on_each_member's_sign": {"agree": 4, "disagree": 0}, "on_each_pair's_order": {"agree": 6, "disagree": 0}, "mean_difference": 0.0625, "mean_absolute_difference_as_percent_of_the_mean_size": 4.5, "mean_absolute_difference_in_changes_between_members_as_percent_of_their_mean_size": 2.2}, "LDA against r²SCAN+rVV10": {"on_each_member's_sign": {"agree": 4, "disagree": 0}, "on_each_pair's_order": {"agree": 6, "disagree": 0}, "mean_difference": -0.1, "mean_absolute_difference_as_percent_of_the_mean_size": 7.2, "mean_absolute_difference_in_changes_between_members_as_percent_of_their_mean_size": 5.8}}}, {"quantity": "the polar phase's d33 with its plane clamped, in pm/V", "methods_and_checks": ["DFT, for one domain at 0 K, from structures that the learned potential PET-MAD proposed. Each functional has its own relaxations. Signs are for an axis along the polarisation, as counted from the fluorite structure. This quantity wasn't checked against measurements in HfO2 or ZrO2."], "members": [{"member": "(001)", "r²SCAN+rVV10": -2.62, "r²SCAN": -2.25, "PBEsol": -2.57, "LDA": -2.84}, {"member": "(111)", "r²SCAN+rVV10": -2.11, "r²SCAN": -2.3, "PBEsol": -2.1, "LDA": -1.8}, {"member": "(011)", "r²SCAN+rVV10": -1.02, "r²SCAN": -0.85, "PBEsol": -0.86, "LDA": -0.94}, {"member": "(101)", "r²SCAN+rVV10": -3.98, "r²SCAN": -4.5, "PBEsol": -4.07, "LDA": -3.47}], "agreement": {"margin": 0.05, "all methods": {"on_each_member's_sign": {"agree": 4, "disagree": 0}, "on_each_pair's_order": {"agree": 5, "disagree": 0, "too_close_to_tell": 1}}, "r²SCAN against r²SCAN+rVV10": {"on_each_member's_sign": {"agree": 4, "disagree": 0}, "on_each_pair's_order": {"agree": 5, "disagree": 0, "too_close_to_tell": 1}, "mean_difference": -0.0425, "mean_absolute_difference_as_percent_of_the_mean_size": 12.8, "mean_absolute_difference_in_changes_between_members_as_percent_of_their_mean_size": 32.3}, "PBEsol against r²SCAN+rVV10": {"on_each_member's_sign": {"agree": 4, "disagree": 0}, "on_each_pair's_order": {"agree": 6, "disagree": 0}, "mean_difference": 0.0325, "mean_absolute_difference_as_percent_of_the_mean_size": 3.2, "mean_absolute_difference_in_changes_between_members_as_percent_of_their_mean_size": 8.4}, "LDA against r²SCAN+rVV10": {"on_each_member's_sign": {"agree": 4, "disagree": 0}, "on_each_pair's_order": {"agree": 6, "disagree": 0}, "mean_difference": 0.17, "mean_absolute_difference_as_percent_of_the_mean_size": 11.5, "mean_absolute_difference_in_changes_between_members_as_percent_of_their_mean_size": 25.8}}}, {"quantity": "the tetragonal phase's static permittivity normal to the film, with its fourfold axis in the film's plane", "methods_and_checks": ["DFT, for one domain at 0 K, from structures that the learned potential PET-MAD proposed. Each functional has its own relaxations. Against measurements, the static permittivity of stress-free cells in r²SCAN+rVV10 had errors of −31 to +145% (8 values) in HfO2 and its alloys and −11 to +27% (6 values) in ZrO2 and its alloys."], "members": [{"member": "(001)", "r²SCAN+rVV10": 89.8, "r²SCAN": 120.2, "PBEsol": 99.2, "LDA": 71.7}, {"member": "(011)", "note": "In every method the tetragonal cell has distorted with the cell's own period, and only 0% of the Hf and Zr that could have eight bonds keep them. That can halve its permittivity.", "r²SCAN+rVV10": 25.7, "r²SCAN": 25.6, "PBEsol": 26.5, "LDA": 26.6}], "agreement": {"margin": 0.7, "all methods": {"on_each_member's_sign": {"agree": 2, "disagree": 0}, "on_each_pair's_order": {"agree": 1, "disagree": 0}}, "r²SCAN against r²SCAN+rVV10": {"on_each_member's_sign": {"agree": 2, "disagree": 0}, "on_each_pair's_order": {"agree": 1, "disagree": 0}, "mean_difference": 15.2, "mean_absolute_difference_as_percent_of_the_mean_size": 26.4, "mean_absolute_difference_in_changes_between_members_as_percent_of_their_mean_size": 47.6}, "PBEsol against r²SCAN+rVV10": {"on_each_member's_sign": {"agree": 2, "disagree": 0}, "on_each_pair's_order": {"agree": 1, "disagree": 0}, "mean_difference": 5.1, "mean_absolute_difference_as_percent_of_the_mean_size": 8.8, "mean_absolute_difference_in_changes_between_members_as_percent_of_their_mean_size": 13.4}, "LDA against r²SCAN+rVV10": {"on_each_member's_sign": {"agree": 2, "disagree": 0}, "on_each_pair's_order": {"agree": 1, "disagree": 0}, "mean_difference": -8.6, "mean_absolute_difference_as_percent_of_the_mean_size": 16.5, "mean_absolute_difference_in_changes_between_members_as_percent_of_their_mean_size": 29.6}}}, {"quantity": "the monoclinic phase's static permittivity normal to the film, with its long axis (when stress-free) at about 45° to the film's normal, its twofold axis in the film's plane and the normal within its acute angle", "methods_and_checks": ["DFT, for one domain at 0 K, from structures that the learned potential PET-MAD proposed. Each functional has its own relaxations. Against measurements, the static permittivity of stress-free cells in r²SCAN+rVV10 had errors of −31 to +145% (8 values) in HfO2 and its alloys and −11 to +27% (6 values) in ZrO2 and its alloys."], "members": [{"member": "(011)", "r²SCAN+rVV10": 17.4, "r²SCAN": 17.9, "PBEsol": 18.5, "LDA": 17.5}, {"member": "(101)", "note": "In every method the monoclinic cell lies 31 to 33% of the way from the pure phase to the tetragonal phase, so its permittivity can be far from an undistorted one's.", "r²SCAN+rVV10": 31.0, "r²SCAN": 31.2, "PBEsol": 28.6, "LDA": 24.0}], "agreement": {"margin": 0.2, "all methods": {"on_each_member's_sign": {"agree": 2, "disagree": 0}, "on_each_pair's_order": {"agree": 1, "disagree": 0}}, "r²SCAN against r²SCAN+rVV10": {"on_each_member's_sign": {"agree": 2, "disagree": 0}, "on_each_pair's_order": {"agree": 1, "disagree": 0}, "mean_difference": 0.35, "mean_absolute_difference_as_percent_of_the_mean_size": 1.4, "mean_absolute_difference_in_changes_between_members_as_percent_of_their_mean_size": 2.2}, "PBEsol against r²SCAN+rVV10": {"on_each_member's_sign": {"agree": 2, "disagree": 0}, "on_each_pair's_order": {"agree": 1, "disagree": 0}, "mean_difference": -0.65, "mean_absolute_difference_as_percent_of_the_mean_size": 7.2, "mean_absolute_difference_in_changes_between_members_as_percent_of_their_mean_size": 25.7}, "LDA against r²SCAN+rVV10": {"on_each_member's_sign": {"agree": 2, "disagree": 0}, "on_each_pair's_order": {"agree": 1, "disagree": 0}, "mean_difference": -3.45, "mean_absolute_difference_as_percent_of_the_mean_size": 14.7, "mean_absolute_difference_in_changes_between_members_as_percent_of_their_mean_size": 52.2}}}]}